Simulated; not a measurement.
{"formula": "V2Fe2Co", "space_group": "Cmc2_1", "property": "magnetic ground state among collinear orders", "method": {"name": "r²SCAN", "program": "dft", "known_error": "On metals of V to Ni other than oxides and halides in our tests, it told rightly whether a magnet has a net moment or is an antiferromagnet in 82 of 96, made strong magnets' net moments 14% too large on average, and gave moments to 13 of 22 that have no magnetic order. Its competing phases and elements may have used any of our builds. Put on one zero, their energies agreed within 0.13 meV per atom in nine of ten, but about one magnetic run in fifty ended in another state."}, "notes": ["The moments are spins alone, and a site's is that within a sphere whose radius is about 0.4 of its atom's shortest bond.", "A label such as V1 counts that element's sites, in the structure's order.", "The polarisation is averaged over about 0.1 eV.", "Moments that are too large can reverse the polarisation's sign, as they do in iron.", "r²SCAN puts the magnetic metals Cr, Fe and Co too low in energy beside many of their compounds, so one that has been made can seem unstable, most of all where that element is among its competing phases.", "In our tests r²SCAN made most magnetic metals' net moments too large, a few by over half. A weak moment can be several times too large, and even a large one may not be real."], "caution": "Some of these results are doubtful; see the notes after them.", "values": {"magnetic_order": "ferrimagnetic", "kind_of_order_is_decided_in_this_method": true, "net_moment_μB_per_formula_unit": 3.03, "magnetisation_T": 0.59, "site_moments_μB": {"V1": -1.0, "V2": -1.02, "Fe1": 2.0, "Fe2": 2.4, "Co": 1.31}, "spin_polarisation_at_fermi_level_percent": 1, "list_of_orders": [{"order": "the ground state's order (spins opposed in none of the Fe1–Fe2 pairs at 2.37 Å, all of the Fe1–V2 pairs at 2.43 Å, all of the Co–V1 pairs at 2.43 Å, all of the Fe1–V2 pairs at 2.47 Å and none of the Co–Fe1 pairs at 2.49 Å)", "energy_meV_per_magnetic_atom": 0}, {"order": "spins opposed in none of the Fe1–Fe2 pairs at 2.37 Å, all of the Fe1–V2 pairs at 2.43 Å, all of the Co–V1 pairs at 2.43 Å, none of the Fe1–V2 pairs at 2.47 Å and all of the Co–Fe1 pairs at 2.49 Å (0.3 to 1.1 μB on V)", "energy_meV_per_magnetic_atom": 29}, {"order": "spins opposed in all of the Fe1–Fe2 pairs at 2.37 Å, all of the Fe1–V2 pairs at 2.43 Å, all of the Co–V1 pairs at 2.43 Å, all of the Fe1–V2 pairs at 2.47 Å and all of the Co–Fe1 pairs at 2.49 Å (0.4 μB on V)", "energy_meV_per_magnetic_atom": 37}]}, "structure": {"cell": {"a": 4.14, "b": 11.965, "c": 4.864}, "sites": [["V", "4a", 0, 0.0862, 0], ["V", "4a", 0, 0.3006, 0.1729], ["Fe", "4a", 0, 0.3127, 0.6709], ["Fe", "4a", 0, 0.4992, 0.322], ["Co", "4a", 0, 0.1168, 0.4981]], "relaxed_in": "r²SCAN", "starting_structure": "a calculated one from the Alexandria database"}, "ground_state": {"method": "r²SCAN", "program": "dft", "energy_above_hull_meV_per_atom": 220}, "notes_on_the_results": {"notes": ["By their coarse meshes of k-points, the list's energies can be several meV off.", "Spins are parallel out to 2.37 Å, and opposed in all of the Fe1–V2 pairs at 2.43 Å and in all of the Co–V1 pairs at 2.43 Å.", "This is the lowest state found from 75 collinear starts. The list's distances and energies, per V or Fe or Co atom, are from rougher runs with fewer k-points, on the structure relaxed from parallel spins. Some spins of a parallel start turned over by themselves, so there is no relaxed parallel state to compare with. The list leaves out further states, from +39 up."]}}